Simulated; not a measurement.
{"formula": "BaAg2SiSeS3", "space_group": "P1", "property": "spin–orbit splittings at the band edges", "method": {"name": "r²SCAN with spin–orbit coupling", "program": "dft", "known_error": "In our tests on 11 semiconductors with no atom heavier than tellurium, r²SCAN's split-off energies were typically 5% under the measured ones (in Carrier and Wei, arXiv:cond-mat/0403409), while its gaps are usually too narrow, and its spin splittings have had only one test against measurement (Sakano et al., arXiv:1205.3005)."}, "notes": ["The bands, and so the gap, were made self-consistent with spin–orbit coupling, with no atom moved.", "Coordinates of k are in the reciprocal axes of the conventional cell.", "The remaining notes are on the crystal's structure and ground state.", "r²SCAN puts Cu's and Ag's filled d levels too high, so such a compound's gap is typically 0.6 to 1.1 eV too narrow, and can close."], "values": {"r²SCAN_gap_without_the_coupling_eV": 1.23, "r²SCAN_gap_with_the_coupling_eV": 1.23, "valence_top_at": "zone-boundary point k = (0.5, 0.5, −0.5)", "conduction_bottom_at": "Γ", "valence_spin_splitting_meV": 0, "valence_spin_splitting_coefficient_α_eV_Å": 0.05, "conduction_spin_splitting_meV": 0, "conduction_spin_splitting_coefficient_α_eV_Å": "under 0.05"}, "structure": {"cell": {"a": 6.281, "b": 6.321, "c": 6.324, "alpha": 112.42, "beta": 115.09, "gamma": 100.22}, "sites": [["Ag", "1a", 0, 0, 0], ["Ag", "1a", 0.4065, 0.3794, 0.0031], ["Ba", "1a", 0.1975, 0.6912, 0.4895], ["Si", "1a", 0.7175, 0.2086, 0.5144], ["Se", "1a", 0.3735, 0.8588, 0.1276], ["S", "1a", 0.0491, 0.1761, 0.514], ["S", "1a", 0.6756, 0.5319, 0.5027], ["S", "1a", 0.7337, 0.2253, 0.8648]], "relaxed_in": "r²SCAN", "starting_structure": "a calculated one from the Open Quantum Materials Database"}, "ground_state": {"method": "r²SCAN", "program": "dft", "energy_above_hull_meV_per_atom": 6, "magnetic_order": "none"}, "notes_on_the_results": {"notes": ["Without the coupling, neither edge is a threefold level that lies clear of the other bands, so no split-off energy is given.", "Spins at the valence edge: the band's two branches lie within 1 meV of each other. Near the zone-boundary point k = (0.5, 0.5, −0.5) they part by 2αk, with a linear coefficient α of 0.05 eV Å roughly along [1 3 1], under 0.05 roughly along [1 0 0], and next to nothing at right angles to both. The spins mix Rashba's pattern with Dresselhaus's. Their component along any one axis makes up at most 71% of their squared length, with each direction of k weighted by its splitting squared. Rashba's pattern makes up 37% of the spins' squared length, with the same weights.", "Spins at the conduction edge: the band's two branches lie within 1 meV of each other. Near Γ they have no splitting that is linear in k, or one with a coefficient under 0.05 eV Å. The fit gives about 0.044, which is too small to be resolved here."]}, "run_times": {"this_property": ["r²SCAN+SOC single point with band energies (8 atoms, 4×4×4 k-mesh, with a search for the band edges over many further k-points): 39 s on 16 vCPUs (AMD EPYC)."]}}